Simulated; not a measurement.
{"material": "amorphous SiO₂/largely crystalline HfO₂ with an oxide layer of 50% B and 50% Ce", "family": "dipole layers between amorphous silica and largely crystalline hafnia", "design": {"dopant": "B", "codopant": "Ce", "share": 50}, "added_cations_1e14_per_cm2": {"B": 3.63, "Ce": 3.63}, "method": "Learned potentials made this structure. NEP89 quenched the two films, and PET-MAD relaxed them, and then, with every mass set to 25 u, melted the middle of the stack at 5000 K, held it at 3200 K for 4.5 ps, cooled it to 1400 K in 9 ps and then to 100 K, and relaxed it. r²SCAN at 500 eV (PAW, Γ point, dipole correction) then relaxed it for up to 12 steps, towards 0.12 eV/Å. Atoms tagged 0 stayed where the potentials put them, and those tagged 2 moved as one body. The undoped stacks' and crystalline oxides' values were calculated beforehand in the DFT code, with the same PAW files. A threshold shift is the vacuum step of a blank, which is the same stack with a layer of HfO₂, less this stack's.", "check_against_measurements": "This method missed its check: for six elements, differences between mean shifts were 0.32 V off, where 0.25 was allowed and predicting no change gives 0.44. That supports a large change's direction, and not its size. The other quantities are unchecked. No measured shift was compared for B. No measured shift was compared for Ce.", "limits": "There is no silicon channel, gate metal or fixed charge, and the layer was put at the interface by hand. The potentials have no explicit long-range electrostatics. PET-MAD's energies favour large dipoles more than r²SCAN's do, so it probably exaggerates differences between layers. The slab's free faces can set its gap. The melt's height is fixed by an assumed volume for each oxide, which the added thickness mostly repeats.", "note": "This is one small glass. Its step scatters from glass to glass by 0.6 to 1.2 V, depending on the layer, so only the mean of many is a prediction. A state's shares are as the DFT code divides it among the atoms, and another division would give other shares.", "zero_of_the_shifts": "The blank only adds HfO₂ to HfO₂, which should shift nothing, yet its vacuum step lies 0.26 ± 0.05 V from that of the stack with no layer, for an unknown cause. So the zero of these shifts is unsure by about that much, and those from the blank were mostly more negative than the measured ones.", "threshold_shift_of_all_cells_V": {"mean": -0.518, "standard_error": 0.064, "cells": 124, "mean_from_the_stack_with_no_layer": -0.257}, "r2SCAN": {"vacuum_step_hafnia_less_silica_eV": -0.968, "slab_gap_eV": 1.376, "highest_filled_state_shares": {"Si": 0.0, "O": 0.95, "Hf": 0.05, "B": 0.0, "Ce": 0.0}, "lowest_empty_state_shares": {"Si": 0.0, "O": 0.03, "Hf": 0.0, "B": 0.0, "Ce": 0.97}, "threshold_shift_V": -1.007, "largest_force_left_eV_per_angstrom": 0.102, "dopants": {"B": {"effective_coordination_number": 2.96, "oxygen_bond_angstrom": 1.375, "share_of_its_oxygens_on_Si": 0.33, "share_of_its_oxygens_on_Hf": 0.5}, "Ce": {"effective_coordination_number": 4.76, "oxygen_bond_angstrom": 2.228, "share_of_its_oxygens_on_Si": 0.4, "share_of_its_oxygens_on_Hf": 0.65}}, "Si_O_Si_bridges": 40, "oxygens_on_one_Si": 16, "O_O_bonds": 0}, "structure_from_the_learned_potentials": {"cell_angstrom": [10.5, 10.5, 29.0], "elements": "Si Si O O O Si O Si Si O O Si O O Si O O O O O O Si O O Si Si Si Si O O O Si O O O O Si O Si O O O O O Si O O O Si O O Si O Si O O Si O O O Si O Si O O O O O Si O Si O O O O Hf O Hf O Hf O O Hf O Hf Hf O O Hf O O O Hf O Hf O Hf O O O Hf O Hf O Hf Hf O Hf O O O O O O O O O O O O Hf O O O O Hf Hf O O Hf O O O Hf Hf Hf O Hf O O Hf O O O O O O O O O O B O O O B O Ce O Ce B Ce B O O Ce", "tags": "0110110001000111101101101011110110011101111111001001001110100000110001002121111122221222211212122111112211122121112121212212121212222122211122111111111111111111111111", "positions_angstrom": [[5.265, 9.789, 6.172], [7.492, 5.834, 9.194], [9.216, 4.738, 14.901], [4.364, 3.748, 6.577], [8.526, 5.294, 10.332], [1.077, 5.689, 11.709], [2.082, 4.79, 7.228], [4.171, 7.804, 8.186], [0.012, 1.104, 6.899], [6.26, 9.956, 10.123], [4.382, 6.175, 7.905], [0.307, 8.926, 5.908], [2.952, 1.602, 7.382], [9.358, 2.006, 13.234], [10.127, 8.168, 10.995], [8.951, 8.009, 12.095], [4.839, 7.452, 14.577], [5.263, 8.869, 7.55], [9.101, 2.75, 10.484], [0.508, 10.411, 17.933], [6.665, 4.502, 8.698], [5.923, 8.377, 10.407], [1.813, 2.935, 9.107], [0.81, 10.486, 6.011], [3.704, 0.53, 16.211], [8.231, 9.89, 6.145], [0.169, 5.306, 14.603], [5.233, 5.92, 14.24], [1.364, 4.178, 14.875], [0.486, 1.317, 11.444], [0.596, 0.721, 8.398], [6.682, 0.69, 11.135], [2.654, 5.563, 11.464], [3.448, 6.298, 5.537], [4.139, 8.991, 5.246], [0.591, 6.439, 15.653], [1.632, 0.137, 11.314], [6.526, 2.248, 10.655], [2.056, 1.378, 8.716], [0.511, 5.994, 13.169], [9.314, 8.461, 9.654], [0.76, 9.284, 11.264], [2.459, 0.334, 12.669], [10.159, 0.45, 14.851], [9.72, 4.206, 10.174], [3.144, 3.232, 12.593], [1.498, 8.148, 5.117], [10.365, 4.466, 8.704], [9.402, 1.642, 11.628], [6.758, 9.815, 5.486], [2.825, 8.132, 7.327], [5.848, 3.365, 9.663], [8.307, 6.558, 7.997], [2.994, 7.885, 5.72], [4.391, 8.114, 9.797], [2.546, 0.482, 9.983], [3.831, 4.498, 11.853], [8.932, 0.849, 6.536], [0.492, 6.833, 10.746], [9.318, 9.075, 5.219], [3.603, 5.219, 6.797], [0.397, 2.699, 6.789], [4.455, 2.186, 7.184], [5.073, 0.924, 6.347], [4.711, 4.132, 10.521], [0.368, 4.29, 11.303], [5.297, 2.321, 8.583], [10.45, 8.149, 7.326], [1.056, 3.74, 7.898], [6.648, 7.076, 9.772], [9.045, 8.014, 8.156], [8.076, 9.159, 7.578], [2.269, 5.802, 23.823], [8.138, 5.379, 18.216], [9.264, 5.802, 23.82], [4.493, 7.794, 16.799], [3.897, 9.528, 15.619], [1.899, 8.891, 18.27], [9.019, 7.267, 20.018], [7.642, 0.295, 19.643], [9.257, 2.993, 23.879], [2.263, 0.552, 23.829], [0.515, 1.844, 23.457], [0.519, 0.59, 21.874], [7.892, 3.478, 19.126], [9.271, 9.681, 22.36], [9.269, 0.553, 23.831], [0.514, 3.316, 22.071], [4.016, 7.092, 23.456], [9.005, 1.86, 19.744], [0.11, 7.958, 17.825], [5.766, 8.242, 23.883], [7.278, 6.291, 19.876], [5.762, 0.552, 23.816], [0.29, 0.818, 19.747], [7.524, 0.585, 21.873], [2.267, 4.43, 22.352], [5.225, 1.07, 15.961], [2.516, 4.877, 20.242], [1.242, 2.407, 19.231], [7.011, 1.662, 16.694], [5.821, 10.063, 20.203], [9.262, 4.427, 22.354], [7.502, 5.838, 21.874], [7.739, 5.053, 16.191], [4.046, 0.362, 19.655], [4.056, 2.262, 19.543], [5.759, 4.432, 22.356], [2.269, 2.994, 23.88], [8.073, 0.026, 17.618], [2.266, 8.244, 23.882], [3.519, 3.591, 16.884], [2.169, 10.13, 20.122], [6.617, 1.841, 18.717], [7.521, 8.562, 22.071], [6.325, 4.461, 20.056], [5.762, 5.8, 23.834], [9.314, 9.872, 20.249], [4.004, 0.583, 21.868], [1.221, 4.841, 17.9], [5.767, 9.673, 22.352], [5.759, 2.992, 23.88], [6.358, 8.852, 16.379], [4.017, 8.558, 22.063], [5.931, 3.701, 16.39], [4.011, 1.843, 23.45], [3.759, 6.666, 19.846], [4.013, 3.306, 22.055], [5.641, 7.258, 20.057], [7.516, 7.091, 23.458], [0.519, 8.562, 22.061], [0.521, 5.839, 21.869], [7.509, 3.312, 22.061], [2.732, 3.522, 18.808], [0.519, 7.096, 23.451], [2.268, 9.68, 22.354], [4.02, 5.835, 21.872], [2.226, 5.564, 16.414], [2.653, 1.383, 15.338], [1.914, 7.506, 19.749], [7.512, 1.846, 23.452], [9.271, 8.242, 23.883], [8.321, 7.377, 16.273], [9.225, 4.51, 20.295], [4.247, 5.134, 15.383], [3.214, 0.366, 17.737], [4.818, 5.355, 12.8], [7.85, 1.085, 14.919], [5.874, 0.486, 12.522], [8.304, 0.482, 11.378], [6.744, 5.566, 14.522], [7.027, 7.656, 16.518], [8.27, 3.171, 17.076], [6.229, 6.62, 16.978], [3.814, 5.958, 17.999], [7.741, 8.343, 12.628], [7.686, 8.853, 13.877], [9.592, 9.287, 16.53], [3.994, 8.612, 18.605], [1.671, 2.117, 13.711], [4.632, 4.069, 16.262], [0.086, 6.138, 19.44], [9.106, 1.14, 14.353], [2.488, 7.635, 16.678], [6.444, 8.234, 11.998], [5.74, 9.697, 14.199]]}, "structure_after_r2SCAN": {"cell_angstrom": [10.5, 10.5, 29.0], "elements": "Si Si O O O Si O Si Si O O Si O O Si O O O O O O Si O O Si Si Si Si O O O Si O O O O Si O Si O O O O O Si O O O Si O O Si O Si O O Si O O O Si O Si O O O O O Si O Si O O O O Hf O Hf O Hf O O Hf O Hf Hf O O Hf O O O Hf O Hf O Hf O O O Hf O Hf O Hf Hf O Hf O O O O O O O O O O O O Hf O O O O Hf Hf O O Hf O O O Hf Hf Hf O Hf O O Hf O O O O O O O O O O B O O O B O Ce O Ce B Ce B O O Ce", "tags": "0110110001000111101101101011110110011101111111001001001110100000110001002121111122221222211212122111112211122121112121212212121212222122211122111111111111111111111111", "positions_angstrom": [[5.265, 9.789, 6.172], [7.498, 5.829, 9.191], [9.562, 5.049, 14.885], [4.364, 3.748, 6.577], [8.543, 5.327, 10.333], [1.231, 5.786, 11.611], [2.082, 4.79, 7.228], [4.171, 7.804, 8.186], [0.012, 1.104, 6.899], [6.344, 9.967, 10.08], [4.382, 6.175, 7.905], [0.307, 8.926, 5.908], [2.952, 1.602, 7.382], [9.411, 2.14, 13.198], [10.208, 8.201, 10.952], [9.036, 7.935, 12.034], [5.178, 7.706, 14.544], [5.263, 8.869, 7.55], [9.18, 2.806, 10.493], [0.991, 10.735, 17.973], [6.665, 4.502, 8.698], [5.972, 8.395, 10.382], [1.814, 2.935, 9.105], [0.81, 10.486, 6.011], [4.072, 0.809, 16.24], [8.231, 9.89, 6.145], [0.53, 5.568, 14.574], [5.52, 6.164, 14.165], [1.674, 4.406, 14.883], [0.552, 1.376, 11.448], [0.596, 0.721, 8.398], [6.798, 0.708, 11.066], [2.792, 5.593, 11.304], [3.448, 6.298, 5.537], [4.139, 8.991, 5.246], [1.009, 6.727, 15.574], [1.679, 0.192, 11.346], [6.665, 2.244, 10.555], [2.056, 1.378, 8.716], [0.835, 6.183, 13.103], [9.359, 8.509, 9.635], [0.798, 9.338, 11.318], [2.523, 0.44, 12.685], [10.488, 0.807, 14.853], [9.763, 4.27, 10.195], [3.333, 3.402, 12.665], [1.498, 8.148, 5.117], [10.365, 4.466, 8.704], [9.477, 1.701, 11.622], [6.758, 9.815, 5.486], [2.825, 8.132, 7.327], [5.905, 3.355, 9.644], [8.307, 6.558, 7.997], [2.994, 7.885, 5.72], [4.421, 8.145, 9.796], [2.565, 0.498, 9.986], [3.991, 4.639, 11.862], [8.932, 0.849, 6.536], [0.614, 6.903, 10.632], [9.318, 9.075, 5.219], [3.603, 5.219, 6.797], [0.397, 2.699, 6.789], [4.455, 2.186, 7.184], [5.073, 0.924, 6.347], [4.869, 4.151, 10.583], [0.421, 4.414, 11.312], [5.297, 2.321, 8.583], [10.45, 8.149, 7.326], [1.056, 3.74, 7.898], [6.645, 7.07, 9.754], [9.045, 8.014, 8.156], [8.076, 9.159, 7.578], [2.801, 6.179, 23.853], [8.488, 5.641, 18.149], [9.796, 6.179, 23.849], [4.922, 8.028, 16.802], [4.245, 9.791, 15.669], [2.424, 9.219, 18.313], [9.515, 7.634, 19.905], [8.149, 0.64, 19.706], [9.789, 3.369, 23.909], [2.795, 0.928, 23.859], [1.047, 2.22, 23.487], [1.051, 0.967, 21.903], [8.347, 3.796, 19.106], [9.803, 10.058, 22.389], [9.801, 0.93, 23.86], [1.046, 3.693, 22.1], [4.548, 7.468, 23.485], [9.51, 2.216, 19.714], [0.636, 8.272, 17.841], [6.298, 8.618, 23.912], [7.825, 6.589, 19.885], [6.294, 0.928, 23.845], [0.814, 1.18, 19.788], [8.056, 0.961, 21.903], [2.799, 4.806, 22.382], [5.577, 1.354, 15.965], [3.022, 5.241, 20.271], [1.739, 2.785, 19.275], [7.372, 1.9, 16.738], [6.323, 10.419, 20.242], [9.794, 4.804, 22.383], [8.034, 6.215, 21.903], [8.041, 5.287, 16.128], [4.562, 0.756, 19.703], [4.548, 2.643, 19.553], [6.291, 4.808, 22.386], [2.801, 3.371, 23.91], [8.495, 0.295, 17.672], [2.798, 8.621, 23.911], [3.885, 3.858, 16.864], [2.689, 10.495, 20.149], [7.064, 2.146, 18.751], [8.053, 8.939, 22.1], [6.825, 4.772, 20.112], [6.294, 6.176, 23.864], [9.839, 10.242, 20.278], [4.536, 0.959, 21.898], [1.666, 5.198, 17.934], [6.299, 10.05, 22.382], [6.291, 3.369, 23.91], [6.749, 9.148, 16.355], [4.549, 8.935, 22.092], [6.283, 3.959, 16.359], [4.543, 2.219, 23.479], [4.304, 6.993, 19.857], [4.545, 3.683, 22.084], [6.194, 7.574, 20.008], [8.047, 7.468, 23.487], [1.051, 8.939, 22.09], [1.053, 6.216, 21.898], [8.041, 3.689, 22.09], [3.22, 3.896, 18.825], [1.051, 7.472, 23.481], [2.8, 10.057, 22.384], [4.552, 6.212, 21.901], [2.601, 5.843, 16.381], [2.965, 1.593, 15.378], [2.458, 7.862, 19.8], [8.044, 2.222, 23.481], [9.803, 8.619, 23.912], [8.774, 7.763, 16.262], [9.666, 4.916, 20.28], [4.588, 5.399, 15.363], [3.675, 0.665, 17.794], [4.926, 5.61, 12.769], [8.122, 1.151, 14.968], [5.975, 0.588, 12.451], [8.415, 0.507, 11.356], [7.032, 5.761, 14.406], [7.465, 7.977, 16.458], [8.625, 3.417, 17.003], [6.681, 6.891, 16.83], [4.31, 6.221, 18.02], [7.853, 8.371, 12.551], [7.874, 8.97, 13.763], [10.061, 9.602, 16.651], [4.501, 8.896, 18.585], [1.872, 2.264, 13.763], [4.986, 4.332, 16.227], [0.652, 6.484, 19.527], [9.338, 1.33, 14.358], [2.917, 7.882, 16.725], [6.554, 8.282, 11.954], [6.045, 9.93, 14.219]]}, "run_times": ["melt and quench of 2 cells with the learned potential PET-MAD, 64 runs (166 atoms): 3,548 to 6,232 s each on 4 vCPUs (AMD EPYC, Intel Xeon).", "r²SCAN relaxation, 127 runs (166 atoms): 503 to 9,206 s each on 16 vCPUs (AMD EPYC, Intel Xeon).", "HSE06 single point, 4 runs (166 atoms): 653 to 1,732 s each on 16 vCPUs (AMD EPYC, Intel Xeon)."]}